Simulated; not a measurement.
{"formula": "NH4Au(SCN)2", "space_group": "C2/c", "property": "Bader charges", "method": {"name": "r²SCAN+rVV10, with Bader's analysis of the density", "program": "our DFT code", "known_error": "In our tests on over 100 crystals, our DFT code's and VASP's mean charges of an element differed by 0.01 e in the median, and by about 0.3 e at most, in perchlorates, where our DFT code's match a calculation with all the electrons."}, "notes": ["Sites are numbered by element in the order of the structure's list, and are given only where an element's atoms differ by 0.05 e or more.", "A Bader charge is not an oxidation state: in a salt it's usually smaller, and in an alloy it also counts how the atoms share the space.", "Our own script averages the atoms' charges, and gives any maximum of the density on a bond between two like atoms of a non-metal or metalloid to those atoms.", "The values leave out spin–orbit coupling.", "The remaining notes are on the crystal's structure and ground state.", "In a crystal of molecules, the gap in r²SCAN+rVV10 was typically 35 to 45% narrower than by G₀W₀ in our tests.", "With spin–orbit coupling a gap in r²SCAN+rVV10 is usually too narrow, so it needn't be nearer the real one than the gap without."], "structure": {"cell": {"a": 12.832, "b": 6.212, "c": 17.639, "beta": 110.49}, "sites": [["Au", "4e", 0, 0.1783, 0.25], ["Au", "4e", 0, 0.6768, 0.25], ["C", "8f", 0.0128, 0.0479, 0.9123], ["C", "8f", 0.2317, 0.4511, 0.8636], ["N", "8f", 0.0135, 0.2246, 0.9355], ["N", "8f", 0.1712, 0.496, 0.5538], ["N", "8f", 0.235, 0.0395, 0.5741], ["H", "8f", 0.1204, 0.3733, 0.5594], ["H", "8f", 0.1213, 0.3799, 0.022], ["H", "8f", 0.2206, 0.4535, 0.1102], ["H", "8f", 0.2187, 0.4444, 0.5209], ["S", "8f", 0.0121, 0.2049, 0.3835], ["S", "8f", 0.1899, 0.3128, 0.7775]], "relaxed_in": "r²SCAN+rVV10", "starting_structure": "a measured one from the Crystallography Open Database"}, "values": {"mean_charges_e": {"Au": 0.17, "C": 0.6, "N": -1.29, "H": 0.5, "S": 0.27}, "charges_of_unlike_sites_e": {"N1": -1.37, "N2": -1.17, "N3": -1.34}, "mean_basin_volumes_Å3": {"Au": 26.6, "C": 10.3, "N": 18.3, "H": 2.8, "S": 25.6}}, "ground_state": {"method": "r²SCAN+rVV10", "program": "our DFT code", "energy_above_hull_meV_per_atom": 158, "magnetic_order": "none"}, "run_times": {"this_property": ["Our DFT code, r²SCAN+rVV10 single point with Bader charges (48 atoms, 72 k-points): 24 s on 16 vCPUs (AMD EPYC)."]}}